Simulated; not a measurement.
{"formula": "LaAuSn2", "space_group": "P2_1/m", "property": "orbital make-up of the electronic states", "method": {"name": "r²SCAN, with Löwdin's projections of the states", "program": "our DFT code", "known_error": "In our tests on 61 crystals, our DFT code and VASP agreed within 0.05 eV on a centre and 1 point on a share nine times in ten, but another choice of orbitals often changes a share by 10 to 60% of itself, and typically moves a centre by 0.1 eV, or by 0.3 for an early metal's d and 0.7 for a metal's p."}, "notes": ["Our DFT code projects the states on free atoms' orbitals, made orthogonal by Löwdin's method, and our own script averages over energy, so counts and shares are approximate.", "A shell's centre is the mean energy of the middle 80% of its filled states, over all its element's atoms, and its marks are the means around their 10% and 90% points. Its count includes its share of the bonds, so a formally empty shell has one too.", "Energies are from the Fermi level, and states are counted down to −12 eV, or −17 for La 5d, Sn 5s and Sn 5p. A shell may have gaps between its marks, so its centre is a mean and needn't be a level. Weight in a distant band can pull a mark far out, and the centre too.", "Densities of states are of both spins, and are converged to about 5%, except beside narrow peaks and in dips. Those at the Fermi level are averaged over about 0.1 eV, so beside a steep edge they take in its tail.", "The rest of the states lies in shells that aren't named, such as most elements' outer s, or in no orbital, as between the atoms. Most metals' empty p shells aren't projected on, so their neighbours' counts and shares take in part of that weight.", "The d shell of La is wide enough to take in part of the neighbours' states, so its weight in the filled states and at the Fermi level can be too high.", "The f shell of La is empty in the free atom, so its count is mixed in from other states, and its weight in the filled states and at the Fermi level depends much on the projection.", "These states are calculated without spin–orbit coupling, which would split Au 5d and Sn 5p.", "The remaining notes are on the crystal's structure and ground state.", "r²SCAN puts grey tin, the reference for Sn, about 0.1 eV per atom too far below white tin, the metal (against the real difference in Mehl et al., arXiv:2010.07168). So a metal's formation energy can be about 0.1 eV too high for each Sn atom, as our fit to measured intermetallics also finds, with a wide scatter. That changes its energy above the hull only where elemental Sn is a competing phase."], "values": {"filled_shells": {"La 5d": {"electrons_per_atom": 2.1, "centre_eV": -2.76, "lower_mark_eV": -7.3, "upper_mark_eV": -0.7}, "La 4f": {"electrons_per_atom": 0.2, "centre_eV": -1.85, "lower_mark_eV": -5.4, "upper_mark_eV": -0.4}, "Au 5d": {"electrons_per_atom": 9.6, "centre_eV": -5.36, "lower_mark_eV": -6.2, "upper_mark_eV": -4.2}, "Sn 5s": {"electrons_per_atom": 1.4, "centre_eV": -7.77, "lower_mark_eV": -9.9, "upper_mark_eV": -3.1}, "Sn 5p": {"electrons_per_atom": 2.8, "centre_eV": -3.16, "lower_mark_eV": -7.0, "upper_mark_eV": -1.0}}, "states_at_the_fermi_level_per_eV_per_atom": 0.19, "mean_states_per_eV_per_atom_in_ranges_from_the_fermi_level": {"−1.5 to 0 eV": 0.37, "−0.3 to 0 eV": 0.19, "0 to 0.3 eV": 0.21, "0 to 1.5 eV": 1.1}, "shares_at_the_fermi_level_percent": {"La 5d": 40, "Sn 5p": 33, "Sn 5s": 8, "La 4f": 7, "Au 5d": 6, "the rest": 8}, "states_at_the_fermi_level_per_eV_per_atom_of_its_element": {"La 5d": 0.3, "La 4f": 0.051, "Au 5d": 0.044, "Sn 5s": 0.029, "Sn 5p": 0.12}}, "structure": {"cell": {"a": 4.657, "b": 4.653, "c": 10.055, "beta": 101.82}, "sites": [["La", "2e", 0.1147, 0.25, 0.2175], ["Au", "2e", 0.4264, 0.25, 0.6738], ["Sn", "2e", 0.3523, 0.25, 0.9317], ["Sn", "2e", 0.7816, 0.25, 0.4893]], "relaxed_in": "r²SCAN", "starting_structure": "a calculated one from the Alexandria database"}, "ground_state": {"method": "r²SCAN", "program": "our DFT code", "energy_above_hull_meV_per_atom": 12, "magnetic_order": "none"}, "notes_on_the_results": {"notes": ["Within 1.5 eV of the Fermi level the density of states, per eV and atom and averaged over about 0.1 eV, is highest (5.64) at the upper end of that range. Within 1.5 eV of the Fermi level it is lowest (0.17) at −0.05 eV."]}, "run_times": {"this_property": ["Our DFT code, r²SCAN single point with density of states (8 atoms, 256 k-points, 1,470-point k-mesh for the density of states): 39 s on 16 vCPUs (AMD EPYC)."]}}